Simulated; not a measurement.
{"formula": "Ba2LuO4", "space_group": "I4/mmm", "property": "Bader charges", "method": {"name": "r²SCAN, with Bader's analysis of the density", "program": "our DFT code", "known_error": "In our tests on over 100 crystals, our DFT code's and VASP's mean charges of an element differed by 0.01 e in the median, and by about 0.3 e at most, in perchlorates, where our DFT code's match a calculation with all the electrons."}, "notes": ["A Bader charge is not an oxidation state: in a salt it's usually smaller, and in an alloy it also counts how the atoms share the space.", "Our own script averages the atoms' charges, and gives any maximum of the density on a bond between two like atoms of a non-metal or metalloid to those atoms.", "Electrons between the atoms, as in an electride, count as an atom's unless the density has a maximum there.", "The remaining notes are on the crystal's structure and ground state.", "Without a U, r²SCAN can turn an insulating oxide or halide with moments into a metal.", "r²SCAN can give a metal moments that are too large, or that the real one lacks, and can choose the wrong order."], "values": {"mean_charges_e": {"Ba": 1.55, "Lu": 2.19, "O": -1.32}, "mean_basin_volumes_Å3": {"Ba": 24.6, "Lu": 10.9, "O": 15.6}}, "structure": {"cell": {"a": 4.283, "c": 13.367}, "sites": [["Ba", "4e", 0, 0, 0.356], ["Lu", "2a", 0, 0, 0], ["O", "4c", 0, 0.5, 0], ["O", "4e", 0, 0, 0.1633]], "relaxed_in": "r²SCAN", "starting_structure": "a calculated one from the Alexandria database"}, "ground_state": {"method": "r²SCAN", "program": "our DFT code", "energy_above_hull_meV_per_atom": 48, "magnetic_order": "ferromagnetic"}, "run_times": {"this_property": ["Our DFT code, r²SCAN single point with Bader charges (7 atoms, 784 k-points, spin-polarised): 60 s on 4 vCPUs (AMD EPYC)."]}}